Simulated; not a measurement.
{"formula": "HfTi3N4", "space_group": "Pm-3m", "property": "vacancy", "of": {"defect": "Ti vacancy", "charge": 0}, "method": {"name": "r²SCAN supercell, relaxed in a fixed cell", "program": "dft", "known_error": "In 25 pure metals the vacancy's energy was 0.3 eV from the measured one on average and up to 1.1 eV off; no alloy or metallic compound was checked, and of magnetic compounds only two oxides, whose O vacancies were 0.3 and 0.9 eV too high."}, "notes": ["It is in a supercell of 72 atoms that repeats every 9.7 Å.", "In the compound the chemical potential of Ti is at most its element's, and wherever it is lower, the vacancy costs less by as much.", "The values leave out spin–orbit coupling."], "caution": "The crystal's structure or ground state is in some doubt; see the notes after the results.", "values": {"formation_energy_with_its_atom_put_in_its_element_eV": 2.46, "the_same_with_no_atom_moved_eV": 3.46, "element_as": "ω-Ti (space group P6/mmm, lower in r²SCAN than its usual form)", "change_of_net_moment_muB": 0.0}, "structure": {"cell": {"a": 4.325}, "sites": [["Hf", "1a", 0, 0, 0], ["Ti", "3c", 0, 0.5, 0.5], ["N", "1b", 0.5, 0.5, 0.5], ["N", "3d", 0.5, 0, 0]], "relaxed_in": "r²SCAN", "starting_structure": "an ordered model of a disordered alloy, made by putting other elements into a structure from the Materials Project or the Crystallography Open Database and relaxing it with the learned potential PET-OMat"}, "ground_state": {"method": "r²SCAN", "program": "dft", "energy_above_hull_meV_per_atom": 37, "magnetic_order": "none"}, "notes_on_the_results": {"notes": ["Relaxing moves the nearest atoms: 6 N by 0.10 Å outwards on average.", "A learned potential (PET-OMat) gave DFT its first guess, and found no other low minimum by pushing the atoms around this vacancy.", "The remaining notes are on the crystal's structure and ground state.", "Another structure of this formula, one from Alexandria in space group Cmmm, lies 6 meV per atom below the crystal."]}, "run_times": {"this_property": ["The learned potential PET-OMat, relaxations of a supercell with a vacancy (71 atoms, 1 defect position): 36 s on 16 vCPUs (AMD EPYC).", "r²SCAN relaxation in a fixed cell, 2 runs (3×3×3 k-mesh, 5 steps): 47 s (72 atoms) and 54 s (71 atoms) on 16 vCPUs (AMD EPYC).", "r²SCAN single point, 5 runs: from 27 s (8 atoms, 1,944 k-points) to 3.5 min (71 atoms, 6×6×6 k-mesh) on 16 vCPUs (AMD EPYC), summing to 6.4 min.", "r²SCAN single point (8 atoms, 243 k-points): 17 s on 4 vCPUs (AMD EPYC).", "Together these used 2.3 vCPU-hours.", "Its runs, timed or not, include those on the perfect crystal, but not any shared ones behind its element's energy."]}}